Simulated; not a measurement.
{"material": "ZnO with Ca on 8.33% of the cation sites, as a (0001) film at +3% biaxial strain", "wanted": "its permittivity, stiffness and piezoelectric constants", "series": ["ZnO with 4 X on cation sites, in a cell of 48 formula units, as a film at +3% strain: the element X changes", "ZnO with 4 Ca on cation sites, in a cell of 48 formula units, as a film: the strain changes", "ZnO with n Ca on cation sites, in a cell of 48 formula units, as a film at +3% strain: the number n changes"], "method": "Plane-wave PAW DFT in our DFT code, at 0 K, in a neutral periodic cell of 48 formula units, Zn44Ca4O48, with a smooth cutoff centred at 570 eV (510 in HSE06). Structures were searched with the learned potential PET-MAD, and relaxed on the forces of r²SCAN+rVV10. The cations are in one fixed quasi-random arrangement. The film is a bulk cell with no surfaces, whose plane is held at this strain from the same composition's stress-free wurtzite phase (positive is tensile). Its height is free. Values in r²SCAN, PBEsol and LDA are each relaxed again in that functional, on its own lattice. Gaps are between the last filled and the first empty level on four k-points that include Γ, after a search for lower electronic states, and HSE06's are on the r²SCAN+rVV10 structures. Optical permittivities and Born charges are by perturbation theory, on k-points that our DFT code refines. The ions' harmonic response, the stiffness and the Berry phases are by finite differences on a shifted 2×2×2 k-mesh.", "definitions": "Permittivities are relative and at fixed strain, stiffnesses are at fixed field, and piezoelectric constants are the proper ones. All are those of one domain, with no part from moving walls, hopping defects or a change of phase. Axis 3 is c, from a cation to the anion that it bonds along c, and the tensors are averaged about it. d33f = e33/C33 and e31f = e31 − e33·C13/C33 are a clamped film's, kt² = e33²/(e33² + ε₀·ε33·C33), and the sound speed is the longitudinal one at open circuit. Stiffnesses are the slopes of the stress in the strained state, and C13 is that of σ3. The effective polar frequency is that at which one vibration with all the Born charges' strength would give the ions' part of the permittivity. The shifts are means along axis 3, for a field or a strain along it, and linearity is tested only there. Coordinations are Hoppe's effective ones.", "known_errors": ["Mean errors of r²SCAN+rVV10 against measurements at room temperature, with marks that were set beforehand: undoped wurtzites' stiffness, 5% on 15 values (mark 10%); undoped wurtzites' piezoelectric constants, 17% on 6 values (mark 20%); undoped wurtzites' static permittivity, 8% on 5 values (mark 15%); d33 in wurtzite alloys other than AlScN, 57% on 4 values (mark 30%), which misses; their gain in d33, 37% on 6 changes with doping (mark 50%); wurtzites' optical permittivity, 12% on 11 values (mark 10%) and 37% on 5 changes with doping (mark 50%), which misses.", "For ZnO and its alloys alone, the sizes were off by these amounts: static permittivity +12 to +18% (2 values); constants e +9 to +43% (3 values); constants d +71 to +122% (2 values); stiffness −19 to +14% (5 values); optical permittivity +13 to +20% (7 values).", "Most alloys' measured values are films' or resonators', and laboratories differ by up to about half, so that error may not all be the method's. Strained films, GaN's piezoelectric constants and hosts other than AlN, GaN and ZnO weren't checked against measurements.", "Against denser k-meshes, in three alloys, the semilocal permittivities, stiffnesses and e33 moved by 0.2% at most, and the shears' e by under 2%.", "In 8 polar cells VASP, along our DFT code's patterns of shifts, differed on average by 12.6% in the ions' part of ε33, 1.2% in e33 and 0.3% in C33.", "In 12 nitride alloys, the standard deviation between two or three quasi-random arrangements was 0 to 8% in e33, 1 to 12% in d33f and 0 to 5% in ε33."], "phases": {"wurtzite": {"static_permittivity_33": {"r²SCAN+rVV10": 10.84, "r²SCAN": 10.92, "PBEsol": 11.92, "LDA": 11.22}, "static_permittivity_11": {"r²SCAN+rVV10": 9.17, "r²SCAN": 9.37, "PBEsol": 10.33, "LDA": 9.64}, "optical_permittivity_33": {"r²SCAN+rVV10": 4.24, "r²SCAN": 4.2, "PBEsol": 4.94, "LDA": 4.78}, "optical_permittivity_11": {"r²SCAN+rVV10": 4.27, "r²SCAN": 4.23, "PBEsol": 4.94, "LDA": 4.8}, "e33_C_per_m2": {"r²SCAN+rVV10": 2.0, "r²SCAN": 1.93, "PBEsol": 1.91, "LDA": 2.0}, "e31_C_per_m2": {"r²SCAN+rVV10": -0.43, "r²SCAN": -0.38, "PBEsol": -0.38, "LDA": -0.44}, "e15_C_per_m2": {"r²SCAN+rVV10": -0.36, "r²SCAN": -0.34, "PBEsol": -0.35, "LDA": -0.38}, "d33f_pm_per_V": {"r²SCAN+rVV10": 14.36, "r²SCAN": 13.85, "PBEsol": 14.07, "LDA": 13.38}, "e31f_C_per_m2": {"r²SCAN+rVV10": -1.9, "r²SCAN": -1.74, "PBEsol": -1.72, "LDA": -1.87}, "thickness_coupling_kt2_percent": {"r²SCAN+rVV10": 23.0, "r²SCAN": 21.6, "PBEsol": 20.3, "LDA": 21.2}, "C33_GPa": {"r²SCAN+rVV10": 139, "r²SCAN": 139, "PBEsol": 136, "LDA": 149}, "C11_GPa": {"r²SCAN+rVV10": 191, "r²SCAN": 188, "PBEsol": 183, "LDA": 201}, "C12_GPa": {"r²SCAN+rVV10": 117, "r²SCAN": 109, "PBEsol": 105, "LDA": 120}, "C13_GPa": {"r²SCAN+rVV10": 102, "r²SCAN": 98, "PBEsol": 95, "LDA": 107}, "C44_GPa": {"r²SCAN+rVV10": 44, "r²SCAN": 45, "PBEsol": 42, "LDA": 44}, "sound_speed_along_c_km_per_s": {"r²SCAN+rVV10": 5.81, "r²SCAN": 5.79, "PBEsol": 5.67, "LDA": 5.85}, "gap_eV": {"r²SCAN+rVV10": 1.48, "r²SCAN": 1.52, "PBEsol": 1.0, "LDA": 1.1, "HSE06": 2.79}, "lattice_constants_A": {"r²SCAN+rVV10": [3.369, 5.004], "r²SCAN": [3.38, 5.028], "PBEsol": [3.37, 5.035], "LDA": [3.328, 4.967]}, "what_explains_them_in_r²SCAN+rVV10": {"c_over_a": 1.485, "mean_u": 0.4034, "least_and_most_buckling_of_a_column_A": [0.35, 0.52], "volume_per_cation_site_A3": 24.6, "density_g_per_cm3": 5.351, "by_element": {"Zn": {"coordination": 4.0, "bond_A": 1.991, "bader_charge_e": 1.28, "born_charge_11_33_e": [2.11, 2.11], "shift_against_O_pm_per_MV_per_cm": 0.4, "shift_against_O_pm_per_percent_of_strain": 1.71}, "Ca": {"coordination": 4.3, "bond_A": 2.242, "bader_charge_e": 1.55, "born_charge_11_33_e": [2.23, 2.42], "shift_against_O_pm_per_MV_per_cm": 0.58, "shift_against_O_pm_per_percent_of_strain": 2.76}, "O": {"coordination": 3.9, "bond_A": 2.0, "bader_charge_e": -1.31, "born_charge_11_33_e": [-2.12, -2.13]}}, "mean_stress_in_the_plane_GPa": 5.2, "effective_polar_frequency_11_33_per_cm": [380, 330], "ions'_part_of_the_permittivity_33": {"linear": 6.6, "between fields of ±1 MV/cm": 6.6}, "with_the_ions_clamped": {"e33_C_per_m2": -0.52, "C33_GPa": 252}, "ions'_part_of_e33_C_per_m2": {"linear": 2.51, "between strains of ±0.5%": 2.51}}}}, "changes": {"from": "ZnO with Ca on 8.33% of the cation sites, as a (0001) film at 0% biaxial strain", "the wurtzite phase's static permittivity along c": {"r²SCAN+rVV10": 1.18, "r²SCAN": 1.14, "PBEsol": 1.21, "LDA": 1.18, "methods_agree_on_the_sign": "yes"}, "the wurtzite phase's e33, in C/m²": {"r²SCAN+rVV10": 0.5, "r²SCAN": 0.5, "PBEsol": 0.53, "LDA": 0.53, "methods_agree_on_the_sign": "yes"}, "the wurtzite phase's d33 with its plane clamped, in pm/V": {"r²SCAN+rVV10": 6.24, "r²SCAN": 6.11, "PBEsol": 6.54, "LDA": 6.03, "methods_agree_on_the_sign": "yes"}, "the wurtzite phase's thickness coupling kt², in %": {"r²SCAN+rVV10": 10.5, "r²SCAN": 10.2, "PBEsol": 10.4, "LDA": 10.4, "methods_agree_on_the_sign": "yes"}, "the wurtzite phase's C33, in GPa": {"r²SCAN+rVV10": -46, "r²SCAN": -46, "PBEsol": -48, "LDA": -51, "methods_agree_on_the_sign": "yes"}}, "r²SCAN+rVV10_structure_of_the_wurtzite_phase": {"cell_A": [[10.108, 0.0, 0.0], [0.0, 11.672, 0.0], [0.0, 0.0, 10.008]], "fractional_positions": {"Zn": "0.9996 0.0028 0.9987; 0.1656 0.2499 0.9963; 0.0020 0.1672 0.2534; 0.1564 0.4139 0.2442; 0.9936 0.0000 0.5032; 0.1605 0.2520 0.5050; 0.9998 0.1679 0.7494; 0.1650 0.4190 0.7564; 0.9985 0.5011 0.9992; 0.1652 0.7487 0.9975; 0.0027 0.6668 0.2532; 0.1573 0.9141 0.2443; 0.9923 0.4983 0.5032; 0.1584 0.7531 0.5036; 0.0001 0.6651 0.7482; 0.1647 0.9174 0.7568; 0.3327 0.9999 0.0093; 0.5006 0.2479 0.0034; 0.3293 0.1736 0.2472; 0.5068 0.4072 0.2572; 0.5058 0.2427 0.4987; 0.3309 0.1594 0.7552; 0.3341 0.5005 0.0142; 0.4946 0.7532 0.9914; 0.3296 0.6792 0.2489; 0.5044 0.9197 0.2467; 0.5069 0.7523 0.5091; 0.3280 0.6687 0.7518; 0.4992 0.9187 0.7533; 0.6685 0.0004 0.9990; 0.8346 0.2483 0.0013; 0.6702 0.1642 0.2494; 0.8366 0.4102 0.2508; 0.6736 0.9983 0.5023; 0.8330 0.2486 0.5010; 0.6697 0.1600 0.7521; 0.8389 0.4146 0.7525; 0.6673 0.4925 0.9997; 0.8419 0.7544 0.9976; 0.8386 0.9215 0.2512; 0.6780 0.5028 0.5048; 0.8332 0.7502 0.5042; 0.6723 0.6706 0.7598; 0.8362 0.9174 0.7506", "Ca": "0.3311 0.9989 0.4819; 0.4994 0.4137 0.7370; 0.3251 0.5051 0.4731; 0.6675 0.6679 0.2331", "O": "0.0000 0.0055 0.1966; 0.1634 0.2505 0.1949; 0.9982 0.1644 0.4535; 0.1408 0.4081 0.4406; 0.0010 0.0018 0.7032; 0.1682 0.2510 0.7060; 0.0000 0.1677 0.9480; 0.1682 0.4183 0.9577; 0.9953 0.5023 0.1979; 0.1629 0.7497 0.1954; 0.9972 0.6633 0.4534; 0.1425 0.9101 0.4413; 0.0006 0.4993 0.7026; 0.1632 0.7534 0.7033; 0.0010 0.6653 0.9468; 0.1670 0.9171 0.9570; 0.3302 0.0024 0.2141; 0.5017 0.2447 0.2025; 0.3302 0.1876 0.4447; 0.5184 0.4100 0.4624; 0.3305 0.9952 0.7071; 0.4999 0.2261 0.6967; 0.3331 0.1653 0.9557; 0.4962 0.4151 0.9617; 0.3347 0.5010 0.2206; 0.4833 0.7618 0.1877; 0.3332 0.6944 0.4471; 0.5213 0.9102 0.4443; 0.3153 0.5093 0.6965; 0.5012 0.7494 0.7110; 0.3312 0.6637 0.9524; 0.4992 0.9210 0.9526; 0.6705 0.9999 0.1975; 0.8361 0.2459 0.2005; 0.6713 0.1622 0.4488; 0.8328 0.4125 0.4499; 0.6686 0.9954 0.7023; 0.8321 0.2489 0.7012; 0.6675 0.1672 0.9517; 0.8353 0.4138 0.9512; 0.6686 0.4805 0.1972; 0.8538 0.7614 0.1946; 0.6684 0.6663 0.4583; 0.8341 0.9139 0.4505; 0.6862 0.5099 0.7042; 0.8360 0.7523 0.7044; 0.6687 0.6664 0.9650; 0.8346 0.9192 0.9489"}}, "run_times": ["one phase's search with PET-MAD, and its r²SCAN+rVV10 relaxations in our DFT code, 2 runs (96 atoms): 113 to 169 s each on 4 vCPUs (AMD EPYC).", "one phase's r²SCAN+rVV10 relaxations in our DFT code as a clamped film, with starts and steps from PET-MAD (96 atoms): 103 s on 4 vCPUs (AMD EPYC).", "r²SCAN+rVV10 relaxations and responses to fields and strains, for 1 phase, in our DFT code (96 atoms): 117 s on one H100.", "the phases relaxed again in r²SCAN, in our DFT code, with steps from PET-MAD (96 atoms): 73 s on 8 vCPUs (AMD EPYC).", "r²SCAN relaxations and responses to fields and strains, for 1 phase, in our DFT code (96 atoms): 77 s on one H100.", "the phases relaxed again in PBEsol, in our DFT code, with steps from PET-MAD (96 atoms): 56 s on 8 vCPUs (AMD EPYC).", "PBEsol relaxations and responses to fields and strains, for 1 phase, in our DFT code (96 atoms): 70 s on one H100.", "the phases relaxed again in LDA, in our DFT code, with steps from PET-MAD (96 atoms): 208 s on 8 vCPUs (Intel Xeon).", "LDA relaxations and responses to fields and strains, for 1 phase, in our DFT code (96 atoms): 60 s on one H100.", "HSE06 single points in our DFT code, with a search for lower electronic states (96 atoms): 14 s on one H100."]}